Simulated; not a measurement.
{"formula": "CaCrTeO6", "space_group": "P-31c", "property": "magnetocrystalline anisotropy and orbital moments", "method": {"name": "r²SCAN with spin–orbit coupling, in the projected form, by second variation", "program": "dft", "known_error": "Our tests hardly cover such a crystal, and so don't give its error. r²SCAN has no unique form for spins that can tilt. On 60 random magnets with small cells, in the DFT code but with older PAW data and coarser k-meshes, the spin–orbit part in its multicollinear form, which we trust less, differed from the projected form's by a median of 21%, and had the other sign for 6. In the projected form, second variation came within 10% of self-consistent runs for 56 of the 58 of those that had both."}, "notes": ["These values belong to the calculated collinear order, which may well not be the real one, and another order would have others.", "The anisotropy is for 0 K, and includes the dipolar energy. We haven't tested the orbital moments against measurements.", "The remaining notes are on the crystal's structure and ground state.", "r²SCAN can choose the wrong magnetic order, or give one to a crystal that really has none."], "caution": "Some of these results are doubtful; see the notes after them.", "values": {"anisotropy_constant_MJ_per_m3": 0.014, "anisotropy_energy_meV_per_magnetic_atom": 0.01, "easy_axis": "[1 −0.52 −0.24]", "hard_axis": "[0.99 1 0.24]", "direction_is_clear_of_the_known_error": false, "orbital_moments_μB": {"spins along [1 −0.52 −0.24]": {"Cr": -0.033}, "spins along [0.30 1 −0.69]": {"Cr": -0.031}}}, "structure": {"cell": {"a": 5.083, "c": 10.082}, "sites": [["Ca", "2b", 0, 0, 0], ["Cr", "2c", "1/3", "2/3", 0.25], ["Te", "2d", "2/3", "1/3", 0.25], ["O", "12i", -0.0021, 0.373, 0.6444]], "relaxed_in": "r²SCAN", "starting_structure": "a calculated one from the Alexandria database"}, "ground_state": {"method": "r²SCAN", "program": "dft", "energy_above_hull_meV_per_atom": 17, "magnetic_order": "antiferromagnetic"}, "notes_on_the_results": {"notes": ["In the calculated order, spins are opposed in 2/3 of the Cr–Cr pairs at 5.08 Å and in half at 5.83 Å. The real crystal's pattern can be another.", "These values may be far off, even in sign, since it is an insulator whose Cr has 2 of one spin's d orbitals, and none of the other's, over 80% full.", "Spin–orbit coupling is added to the collinear state by second variation. In r²SCAN the spin moments within atomic spheres are Cr ±1.63; O ±0.05 and 0.00 μB. Without spin–orbit coupling, and on a rough k-mesh, the gap is about 0.9 eV.", "The easiest direction comes out as [1 −0.52 −0.24]. Spins along [0.30 1 −0.69] cost 0.0102 meV per magnetic atom more, and along [0.99 1 0.24], the hardest, 0.2349. The barrier between the first two is K = 0.0144 MJ/m³. K is less than semilocal functionals usually miss by in an insulator, so which direction is easier isn't settled. The order has less symmetry than the crystal, and this is for the domain whose spins are reversed by the shortest step along [110] and kept by that along a.", "In meV per magnetic atom, the energy along [0.30 1 −0.69] less that along [1 −0.52 −0.24] is made of +0.0088 from spin–orbit coupling in second variation and +0.0013 from the dipolar fields between the atoms (without a sample's shape). Half the change in each element's spin–orbit energy is Ca −0.0001, Cr +0.0031, Te +0.0016, O +0.0042. That splits what two elements cause together equally between them, and would add up to the first part if second order were exact.", "Orbital moments are means over a site's atoms, projected on orthogonalised (Löwdin) atomic orbitals, in second variation, and positive where parallel to the atom's spin.", "The dipolar part is summed over the spin density of the run without spin–orbit coupling. It leaves out each atom's field on itself, taking an atom to be all the points that lie nearest to it. With touching spheres as the atoms, it would be +0.0009 meV per magnetic atom, in place of +0.0013.", "In its projected form, r²SCAN sees the spin density only along the direction that is being tested, so a tilt of the spins away from that direction has no exchange field.", "The finest k-mesh has 384 points, with a smearing of 0.05 eV. The directions are compared by their free energies at that smearing. The PAW data and the cutoff, of 594 eV, are the defaults of the DFT code.", "The remaining notes are on the crystal's structure and ground state.", "In its magnetic order, a distortion strains the crystal by up to 1.7% and shifts atoms by up to 0.06 Å, which is averaged out in the structure that is given.", "Without a U, the gap in r²SCAN of a compound with moments on an open d shell can be several times too narrow."]}, "run_times": {"this_property": ["r²SCAN single point (36 atoms, 48 k-points, spin-polarised): 82 s on 8 vCPUs (Intel Xeon).", "NumPy and SciPy, dipolar sum over the spin density: 30 s on 8 vCPUs (Intel Xeon).", "r²SCAN single point with force-theorem magnetic anisotropy, continued from the converged state, 2 runs (36 atoms, 48 k-points, spin-polarised): 4.4 min and 21 min (384-point k-mesh for the non-self-consistent bands) on 8 vCPUs (Intel Xeon).", "Together these used 3.6 vCPU-hours."]}}